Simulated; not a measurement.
{"formula": "BiZnInS4", "space_group": "Imma", "property": "spin–orbit splittings at the band edges", "method": {"name": "r²SCAN with spin–orbit coupling", "program": "dft", "known_error": "In our tests on 11 semiconductors with no atom heavier than tellurium, r²SCAN's split-off energies were typically 5% under the measured ones (in Carrier and Wei, arXiv:cond-mat/0403409), while its gaps are usually too narrow, and its spin splittings have had only one test against measurement (Sakano et al., arXiv:1205.3005)."}, "notes": ["The bands, and so the gap, were made self-consistent with spin–orbit coupling, with no atom moved.", "The crystal has an inversion, which with time reversal keeps every level twofold, so no band's spins are split.", "Coordinates of k are in the reciprocal axes of the conventional cell."], "caution": "The crystal's structure or ground state is in some doubt; see the notes after the results.", "structure": {"cell": {"a": 7.667, "b": 7.771, "c": 10.941}, "sites": [["Bi", "4c", 0.25, 0.25, 0.25], ["Zn", "4e", 0, 0.25, 0.6277], ["In", "4a", 0, 0, 0], ["S", "8h", 0, 0.0084, 0.7586], ["S", "8i", 0.2382, 0.25, 0.9949]], "relaxed_in": "r²SCAN", "starting_structure": "a calculated one from the Alexandria database"}, "values": {"r²SCAN_gap_without_the_coupling_eV": 0.82, "r²SCAN_gap_with_the_coupling_eV": 0.79, "valence_top_at": "zone-boundary point k = (0, 0, 1)", "conduction_bottom_at": "Γ", "valence_spin_splitting_meV": 0, "valence_spin_splitting_coefficient_α_eV_Å": 0, "conduction_spin_splitting_meV": 0, "conduction_spin_splitting_coefficient_α_eV_Å": 0}, "ground_state": {"method": "r²SCAN", "program": "dft", "energy_above_hull_meV_per_atom": 71, "magnetic_order": "none"}, "notes_on_the_results": {"notes": ["Without the coupling, neither edge is a threefold level that lies clear of the other bands, so no split-off energy is given.", "The remaining notes are on the crystal's structure and ground state.", "Spin–orbit coupling narrows the gap in r²SCAN little, if at all. In our tests on such compounds of Pb, Bi or Po, that gap was typically 20 to 30% narrower than HSE06's, which may itself be too wide."]}, "run_times": {"this_property": ["r²SCAN+SOC single point with band energies (14 atoms, 48 k-points, with a search for the band edges over many further k-points): 15 s on 16 vCPUs (AMD EPYC)."]}}